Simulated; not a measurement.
{"formula": "GaAlN2", "space_group": "P3m1", "property": "Bader charges", "method": {"name": "r²SCAN, with Bader's analysis of the density", "program": "our DFT code", "known_error": "In our tests on over 100 crystals, our DFT code's and VASP's mean charges of an element differed by 0.01 e in the median, and by about 0.3 e at most, in perchlorates, where our DFT code's match a calculation with all the electrons."}, "notes": ["Sites are numbered by element in the order of the structure's list, and are given only where an element's atoms differ by 0.05 e or more.", "A Bader charge is not an oxidation state: in a salt it's usually smaller, and in an alloy it also counts how the atoms share the space.", "Our own script averages the atoms' charges, and gives any maximum of the density on a bond between two like atoms of a non-metal or metalloid to those atoms.", "The remaining notes are on the crystal's structure and ground state.", "The gap in r²SCAN is typically 20 to 30% too narrow, by our tests."], "values": {"mean_charges_e": {"Ga": 1.65, "Al": 2.48, "N": -2.07}, "charges_of_unlike_sites_e": {"N1": -2.27, "N2": -1.87}, "mean_basin_volumes_Å3": {"Ga": 9.0, "Al": 3.9, "N": 15.4}}, "structure": {"cell": {"a": 3.143, "c": 5.093}, "sites": [["Ga", "1a", 0, 0, 0], ["Al", "1b", "1/3", "2/3", 0.498], ["N", "1a", 0, 0, 0.3852], ["N", "1b", "1/3", "2/3", 0.8698]], "relaxed_in": "r²SCAN", "starting_structure": "a calculated one from the Materials Project"}, "ground_state": {"method": "r²SCAN", "program": "our DFT code", "energy_above_hull_meV_per_atom": 8, "magnetic_order": "none"}, "run_times": {"this_property": ["Our DFT code, r²SCAN single point with Bader charges (4 atoms, 972 k-points): 3 s on 4 vCPUs (AMD EPYC)."]}}